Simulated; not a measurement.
{"material": "P6/mmm ZrB₂(10-11) on Pm-3m CoGa(110)", "family": "joints between two conductors", "design": {"substrate": "CoGa", "film": "ZrB2", "fit": 1}, "method": "One abrupt interface between two stoichiometric slabs in vacuum, at 0 K, with the film strained to the substrate. Indices are on the axes of each space group's standard setting. Each crystal was relaxed beforehand in r²SCAN+rVV10 in VASP. The learned potential PET-MAD ranked its faces and endings, and with D3 chose the arrangement, and but for magnetic metals and some other magnets set the film's thinning and inner displacements and each slab's far face, which DFT holds as they are. r²SCAN+rVV10 in our DFT code (PAW, 480 eV, dipole correction) relaxed up to 6 Å on each side of the interface, and the same atoms of each slab alone, for up to three pairs of endings. The values are those of the pair with the highest work of separation less the cost of its two cuts, which is the potential's less what the bare slabs gain in DFT.", "check_against_measurements": {"summary": "The works were compared with published values for 30 pairs. The 6 pairs of solid elements, whose values rest on estimated surface energies, were 0.27 J/m² off (root mean square), but the 24 of a metal on a carbide, nitride or boride, mostly measured as liquid drops and then raised by 28% (the median by which the solid metals' calculated surface energies exceed their liquids' measured surface tensions), were 1.3 J/m² too high on average, and their differences hardly beat predicting none (1.15 against 1.26 J/m²). The work functions of 41 faces, nearly all of elements, were 0.31 eV off, and 0.11 eV too low on average. Works between other compounds, and the distance, are unchecked. About a fifth of the library was added after this comparison: most of its magnets, ordered alloys and semimetals, every crystal of over 24 atoms, and those with Pr, Nd or a noble gas.", "properties": {"work of separation": {"bar": "missed, with an error in a change of 1.18 J/m², against a bar of 0.45 and 1.44 for predicting no change", "least_change_taken_as_resolved": "1.45 J/m²"}, "contact potential": {"bar": "missed, with an error in a change of 0.41 eV, against a bar of 0.30 and 0.82 for predicting no change", "least_change_taken_as_resolved": "0.45 eV"}}}, "warnings": ["CoGa is taken to have no magnetic order, and so has no spin here, whether or not r²SCAN would give it a moment.", "Nothing tests how far the two crystals would react in time, or whether this interface could be grown. Other faces, endings or oxygen contents can give very different values."], "substrate": {"formula": "CoGa", "space_group": "Pm-3m", "lattice_lengths_A": [2.836, 2.836, 2.836], "face": "(110)", "cells_in_the_ending": 1, "outer_planes_before_relaxing": "CoGa, CoGa at 2.0 Å", "on_the_relaxed_bare_face": "each element's outermost atom lies at a depth of 0.0 Å for Ga and 0.3 Å for Co", "bare_work_function_eV": 5.0}, "film": {"formula": "ZrB2", "space_group": "P6/mmm", "lattice_lengths_A": [3.165, 3.165, 3.547], "face": "(10-11)", "cells_in_the_ending": 1, "outer_planes_before_relaxing": "B, Zr at 0.4 Å, B at 0.7 Å, B at 2.2 Å", "on_the_relaxed_bare_face": "each element's outermost atom lies at a depth of 0.0 Å for B and 0.2 Å for Zr", "note": "The lattice lengths are the unstrained crystal's, and the bare levels the strained film's.", "bare_work_function_eV": 4.19}, "fit": "3 cells of ZrB₂(10-11) on 4 of CoGa(110), with [2-1-1-3] along [1-11], in 45.5 Å² and 102 atoms; the film is strained by +3.5% and +3.3% in the plane and −0.6% along its normal", "values": {"work_of_separation_J_per_m2": 3.42, "shortest_distance_across_A": 2.1, "contact_potential_eV": -0.81}, "standard_errors": {}, "definitions": {"work_of_separation_J_per_m2": "The energy to part the interface into two relaxed slabs, with the film still strained.", "shortest_distance_across_A": "The shortest distance between an atom of the substrate and one of the film.", "contact_potential_eV": "The film's work function less the substrate's, on the bare faces that join."}, "search": ["the learned potential PET-MAD, with D3's dispersion, relaxed 32 placings, and has a work of separation of 3.73 J/m² for this one", "CoGa ends, before relaxing and in one cell of its face, in CoGa, CoGa at 2.0 Å", "ZrB₂ ends, before relaxing and in one cell of its face, in B, Zr at 0.4 Å, B at 0.7 Å, B at 2.2 Å"], "other_endings": [], "bonding": "shortest distance across 2.10 Å (B–Co, the film's atom first); contacts within 1.17 times their covalent radii and 0.7 Å of both atoms' shortest: B–Co 13.2 per nm² at 2.10–2.41 Å, B–Ga 4.4 per nm² at 2.28–2.31 Å, Zr–Co 8.8 per nm² at 2.64–2.75 Å, Zr–Ga 13.2 per nm² at 2.69–3.08 Å", "structure": {"cell_A": [[2.836, 4.01, 0.0], [-8.507, 4.01, 0.0], [0.0, 0.0, 38.4]], "symbols": "Co Ga Co Ga Co Ga Co Ga Co Ga Co Ga Co Ga Co Ga Co Ga Co Ga Co Ga Co Ga Co Ga Co Ga Co Ga Co Ga Co Ga Co Ga Co Ga Co Ga Co Ga Co Ga Co Ga Co Ga B Zr B B Zr B B Zr B B Zr B B Zr B B Zr B B Zr B B Zr B B Zr B B Zr B B Zr B B Zr B B Zr B B Zr B B Zr B B Zr B B Zr B B Zr B", "substrate_atoms": 48, "positions_from_the_learned_potential_A": [[-5.67, 6.02, 7.81], [-4.26, 4.01, 7.53], [-5.67, 4.01, 9.73], [-4.25, 6.01, 9.7], [-5.67, 6.02, 11.71], [-4.25, 4.01, 11.69], [-5.69, 4.01, 13.69], [-4.28, 6.02, 13.67], [-5.68, 6.01, 15.7], [-4.24, 4.0, 15.67], [-5.59, 3.92, 17.71], [-4.18, 5.93, 17.59], [-2.84, 6.02, 7.81], [-1.42, 4.01, 7.53], [-2.84, 4.01, 9.73], [-1.42, 6.01, 9.7], [-2.84, 6.02, 11.71], [-1.42, 4.01, 11.69], [-2.83, 4.01, 13.68], [-4.24, 2.0, 13.67], [-2.86, 6.0, 15.57], [-1.44, 3.99, 15.69], [-2.79, 3.99, 17.84], [-4.28, 2.02, 17.44], [-0.0, 2.01, 7.81], [-7.09, 4.01, 7.53], [-5.67, 8.02, 9.73], [-7.09, 6.01, 9.7], [0.0, 2.0, 11.71], [-7.09, 4.01, 11.69], [2.83, 4.01, 13.74], [1.41, 2.01, 13.72], [0.0, 2.03, 15.77], [-7.11, 4.02, 15.78], [-8.24, 3.93, 18.11], [1.43, 2.08, 17.76], [-2.84, 2.01, 7.81], [1.42, 4.01, 7.53], [-0.0, 4.01, 9.73], [-1.42, 2.0, 9.7], [-2.84, 2.0, 11.71], [1.42, 4.01, 11.69], [0.02, 4.01, 13.69], [-1.38, 2.01, 13.69], [-2.78, 1.98, 15.61], [1.45, 4.02, 15.8], [-0.14, 4.14, 17.71], [-1.36, 1.97, 17.89], [0.41, 1.34, 30.87], [-2.14, 1.54, 30.62], [-0.03, 3.04, 30.41], [0.94, 3.72, 28.87], [0.23, 1.21, 28.47], [-2.36, 1.38, 28.16], [-1.43, 2.04, 26.7], [0.7, 3.55, 26.35], [-0.01, 1.04, 25.99], [0.92, 1.7, 24.56], [-1.68, 1.88, 24.21], [0.45, 3.37, 23.85], [1.38, 4.03, 22.44], [0.67, 1.52, 22.08], [-1.93, 1.69, 21.73], [-0.97, 2.34, 20.33], [1.16, 3.89, 19.99], [0.39, 1.34, 19.66], [-1.48, 4.02, 30.87], [-4.03, 4.22, 30.62], [-1.92, 5.71, 30.41], [-3.79, 2.38, 28.87], [-1.66, 3.88, 28.47], [-4.25, 4.06, 28.16], [-3.32, 4.72, 26.7], [-4.02, 2.22, 26.35], [-1.9, 3.72, 25.99], [-0.97, 4.38, 24.56], [-3.57, 4.54, 24.19], [-4.28, 2.04, 23.83], [-3.34, 2.7, 22.41], [-1.22, 4.2, 22.03], [-3.81, 4.37, 21.65], [-2.85, 5.03, 20.13], [-3.51, 2.52, 19.96], [-1.4, 3.96, 19.48], [-3.37, 6.69, 30.87], [-5.92, 6.89, 30.62], [-6.64, 4.38, 30.41], [-5.68, 5.06, 28.87], [-3.55, 6.56, 28.47], [-6.15, 6.73, 28.16], [-5.21, 7.39, 26.7], [-5.91, 4.89, 26.35], [-3.79, 6.39, 25.99], [-5.69, 3.04, 24.56], [-5.46, 7.21, 24.2], [-6.16, 4.7, 23.84], [-5.23, 5.37, 22.41], [-5.94, 2.86, 22.02], [-5.71, 7.04, 21.71], [-7.63, 3.73, 20.26], [-5.45, 5.26, 19.95], [-3.35, 6.83, 19.53]], "relaxed_positions_A": [[-5.67, 6.02, 7.81], [-4.26, 4.01, 7.53], [-5.67, 4.01, 9.73], [-4.25, 6.01, 9.7], [-5.67, 6.02, 11.71], [-4.25, 4.01, 11.69], [-5.7, 4.0, 13.7], [-4.29, 6.01, 13.68], [-5.68, 6.0, 15.72], [-4.24, 3.99, 15.67], [-5.55, 3.91, 17.72], [-4.13, 5.87, 17.62], [-2.84, 6.02, 7.81], [-1.42, 4.01, 7.53], [-2.84, 4.01, 9.73], [-1.42, 6.01, 9.7], [-2.84, 6.02, 11.71], [-1.42, 4.01, 11.69], [-2.83, 4.0, 13.68], [-4.24, 2.0, 13.67], [-2.86, 6.0, 15.58], [-1.42, 3.99, 15.68], [-2.77, 3.95, 17.8], [-4.27, 2.02, 17.44], [-0.0, 2.01, 7.81], [-7.09, 4.01, 7.53], [-5.67, 8.02, 9.73], [-7.09, 6.01, 9.7], [0.0, 2.0, 11.71], [-7.09, 4.01, 11.69], [2.84, 4.01, 13.76], [1.41, 2.01, 13.74], [0.01, 2.03, 15.77], [-7.12, 4.02, 15.85], [-8.06, 3.83, 18.3], [1.44, 2.1, 17.8], [-2.84, 2.01, 7.81], [1.42, 4.01, 7.53], [-0.0, 4.01, 9.73], [-1.42, 2.0, 9.7], [-2.84, 2.0, 11.71], [1.42, 4.01, 11.69], [0.03, 4.02, 13.69], [-1.37, 2.01, 13.7], [-2.77, 1.98, 15.62], [1.45, 4.01, 15.84], [-0.19, 4.13, 17.73], [-1.31, 1.91, 17.94], [0.38, 1.35, 30.93], [-2.18, 1.55, 30.67], [-0.06, 3.05, 30.46], [0.9, 3.73, 28.92], [0.19, 1.22, 28.52], [-2.4, 1.4, 28.21], [-1.47, 2.06, 26.75], [0.67, 3.57, 26.4], [-0.05, 1.05, 26.04], [0.89, 1.72, 24.61], [-1.72, 1.89, 24.26], [0.41, 3.39, 23.91], [1.34, 4.05, 22.49], [0.64, 1.55, 22.13], [-1.96, 1.7, 21.76], [-1.0, 2.36, 20.37], [1.14, 3.9, 20.03], [0.39, 1.36, 19.72], [-1.52, 4.03, 30.93], [-4.07, 4.23, 30.67], [-1.96, 5.72, 30.46], [-3.83, 2.39, 28.92], [-1.7, 3.9, 28.52], [-4.29, 4.07, 28.21], [-3.36, 4.73, 26.75], [-4.06, 2.23, 26.4], [-1.94, 3.73, 26.04], [-1.0, 4.39, 24.61], [-3.6, 4.56, 24.24], [-4.31, 2.06, 23.89], [-3.38, 2.71, 22.45], [-1.25, 4.21, 22.06], [-3.84, 4.39, 21.69], [-2.87, 5.07, 20.19], [-3.54, 2.54, 19.98], [-1.44, 3.99, 19.52], [-3.41, 6.7, 30.93], [-5.96, 6.9, 30.67], [-6.68, 4.39, 30.46], [-5.72, 5.07, 28.92], [-3.59, 6.57, 28.52], [-6.18, 6.74, 28.21], [-5.25, 7.4, 26.75], [-5.95, 4.9, 26.4], [-3.83, 6.4, 26.04], [-5.73, 3.05, 24.61], [-5.5, 7.22, 24.25], [-6.19, 4.72, 23.9], [-5.26, 5.38, 22.45], [-5.97, 2.88, 22.06], [-5.74, 7.06, 21.77], [-7.64, 3.75, 20.35], [-5.49, 5.26, 19.99], [-3.42, 6.86, 19.55]], "largest_force_eV_per_A": 0.035}, "run_times": ["structure search with the learned potential PET-MAD and D3 (102 atoms): 123 s on 16 vCPUs (AMD EPYC).", "r²SCAN+rVV10 relaxation of a slab in our DFT code, 3 runs (48 to 102 atoms): 47 to 353 s each on 16 vCPUs (Intel Xeon).", "r²SCAN+rVV10 single point of a slab in our DFT code, 3 runs (48 to 102 atoms): 42 to 201 s each on 16 vCPUs (Intel Xeon)."]}